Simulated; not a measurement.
{"formula": "SrS2", "space_group": "I4/mcm", "property": "point defect", "of": {"defect": "O on S's site"}, "method": {"name": "r²SCAN supercell at one k-point, searched from several starting structures in PBEsol, corrected for its size, and set against HSE06's band edges", "program": "VASP 6.6.1, with our DFT code for the band edges and the permittivity, and pydefect 0.10.1 for the correction"}, "notes": ["Charges from +2 to −4 were calculated, in a supercell of 48 atoms whose images lie 11.6 Å apart. There, at one mean-value k-point, away from Γ, VASP relaxed 24 defect structures with PBEsol, and then, with r²SCAN, the best at each charge that the defect held. A relaxation stops, often at its first step in the second functional, once it is predicted to gain under 4 meV more in the first or 8 meV in the second, and that gain is counted. One that runs out of steps may have up to 50 meV left. The size correction (after Kumagai and Oba) uses a static permittivity of 9.2 to 9.5 by axis.", "O₂ is taken as no richer than at 1000 K and 1 bar, and all else is at 0 K.", "An electron that might trap itself beside it wasn't sought. Only the nearest neighbours are listed, so longer bonds may be left out.", "The remaining notes are on the crystal's structure and ground state.", "The measured crystal that matches it was made under high pressure, and may be only metastable at normal pressure.", "The gap in r²SCAN is typically 20 to 30% too narrow, by our tests."], "caution": "Some of these results are doubtful; see the notes after them.", "values": {"host_band_gap_eV": 2.35, "stable_charges": [0], "further_charges_may_be_stable": true, "transition_levels": [], "formation_energy_with_fermi_level_at_valence_band_top_eV": {"0": 2.0}, "formation_energy_with_fermi_level_in_mid_gap_eV": 2.0, "growth_for_these_energies": {"favours_the_defect": "most", "chemical_potentials_from_elements_at_0_K_eV": {"O": -2.4, "S": 0.0}, "in_equilibrium_with": ["the phases into which the crystal would decompose, in its place", "elemental S", "solid SrS from the Materials Project", "solid SrSO₄ from the Materials Project"]}}, "structure": {"cell": {"a": 6.128, "c": 7.683}, "sites": [["Sr", "4a", 0, 0, 0.25], ["S", "8h", 0.1218, 0.6218, 0]], "relaxed_in": "r²SCAN", "starting_structure": "a measured one from the Crystallography Open Database"}, "ground_state": {"method": "r²SCAN", "program": "our DFT code", "energy_above_hull_meV_per_atom": 22, "magnetic_order": "none"}, "notes_on_the_results": {"notes": ["Aligned by the mean electrostatic potential, HSE06's valence-band top lies 0.40 eV below r²SCAN's, and its conduction-band bottom 0.27 eV above r²SCAN's, whose gap is 1.68 eV with the supercell's settings. Unless it is said below, a deep level stays put while those edges move, so its depth changes by that edge's shift.", "At a charge of 0, it has 1 S at 1.71 Å, where S had 1 S at 2.11 Å, and lies 0.3 Å off the site. At a charge of −2, it has 4 Sr at 2.49 Å and 2 S at 2.92 Å, where S had 1 S at 2.11 Å (of which 1 S is now 3.13 Å away), and lies 0.8 Å off the site. At a charge of −4, it has 4 Sr at 2.43 to 2.55 Å and 2 S at 2.89 to 2.95 Å, where S had 1 S at 2.11 Å (of which 1 S is now 3.29 Å away), and lies 0.9 Å off the site.", "These energies put the crystal 22 meV per atom above its competing phases of other formulas, which is within the functional's error, so it is taken as level with them, which narrows the chemical potentials' range or fixes them.", "The following capture's numbers are only for information, and aren't settled, since the energy of one of its two charges isn't. At a charge of −2 the defect can capture a hole from the valence-band top, which frees 1.31 eV. The atoms then move, by 3.7 amu^½ Å in mass-weighted distance, and give 0.72 eV to phonons, so the emission peaks at 0.58 eV. Of that relaxation, 0.16 eV is the correction for the cell's size, mostly for the ions' polarisation beyond it. The motion and its forces are only those within the cell. By the forces that set off that motion, the phonons' mean energy is 21 meV, and so the Huang–Rhys factor is 35. That makes the band 0.29 eV wide at half its height in the cold, and 0.47 eV at 300 K. The two states' parabolas cross 0.12 eV up, which is the classical barrier to capture without light. Any error in HSE06's gap passes into these energies. This capture is at the level (−1/−2), 1.31 eV above the valence-band top and 1.04 eV below the conduction-band bottom. That isn't among the levels above, since the state at a charge of −1 misses being stable by 0.07 eV where it comes nearest. In that state, with one unpaired electron and 91% of the atoms' spin on one O and one S, it has 3 S at 2.59 to 3.02 Å and 4 Sr at 2.62 to 2.66 Å, where S had 1 S at 2.11 Å, and lies 0.6 Å off the site.", "At a charge of −2, but for the move of the conduction-band bottom to HSE06's, electrons are bound hardly more deeply than in the perfect crystal, if at all, and may lie on the host. So that charge isn't counted. At a charge of −4, but for the move of the conduction-band bottom to HSE06's, electrons are bound hardly more deeply than in the perfect crystal, if at all, and may lie on the host. So that charge isn't counted. Whether a charge more negative than 0 is stable isn't known, since that turns on an energy that this method can't give.", "These numbers aren't settled, and are only for information. With the Fermi level at the valence-band top, the formation energy came out at 3.44 eV at a charge of −1, 4.75 eV at −2, 7.08 eV at −3 and 9.01 eV at −4. Counted from the valence-band top, the runs put the level (0/−2) at 1.38 eV and the level (−2/−4) at 2.13 eV.", "The remaining notes are on the crystal's structure and ground state.", "Only estimates put some other structures of this formula higher, so one may still be lower. They rest partly on a stored DFT result in ABINIT's r²SCAN, shifted by a fit to the scale of our DFT code's r²SCAN, and partly on a structure that a learned potential relaxed, and DFT didn't."], "on_the_method": {"known_error": "This sort of defect wasn't checked systematically, but donors' levels deeper than 0.1 eV were 0.4 eV from measured ones on average, and anion vacancies' 0.6 eV; formation energies were 0.5 eV off for Schottky and Frenkel pairs, nearly all in halides, and a like calculation of neutral oxygen vacancies was 0.8 eV off."}}, "run_times": {"this_property": ["Our DFT code, r²SCAN single point (6 atoms, 75 k-points): 6 s on 4 vCPUs (Intel Xeon Platinum 8259CL).", "Our DFT code, HSE06 single point with band energies (6 atoms, 75 k-points, bands at 4 k-points): 20 s on 16 vCPUs (Intel Xeon).", "Our DFT code, r²SCAN single point with band energies (6 atoms, 5×5×5 k-mesh, bands at 4 k-points): 7 s on 4 vCPUs (Intel Xeon).", "Our DFT code, r²SCAN DFPT Γ-point phonons, permittivity and Born charges with their ground state (6 atoms, 5×5×5 k-mesh, further k-points of its own for the field's response): 10 s on 16 vCPUs (AMD EPYC).", "pydefect, finite-size charge corrections, 38 runs: 2 to 4 s each on 4 vCPUs, summing to 93 s.", "Its runs, timed or not, include those on the perfect crystal, and any on an element, but not those behind its hull of competing phases."]}}